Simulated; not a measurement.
{"formula": "Ni3Sn", "space_group": "Pm-3m", "property": "vacancy", "of": {"defect": "Ni vacancy", "charge": 0}, "method": {"name": "r²SCAN supercell, relaxed in a fixed cell", "program": "dft", "known_error": "In 25 pure metals the vacancy's energy was 0.3 eV from the measured one on average and up to 1.1 eV off; no alloy or metallic compound was checked, and of magnetic compounds only two oxides, whose O vacancies were 0.3 and 0.9 eV too high."}, "notes": ["It is in a supercell of 64 atoms that repeats every 10.4 Å.", "The values leave out spin–orbit coupling."], "caution": "Some of these results are doubtful; see the notes after them.", "structure": {"cell": {"a": 3.688}, "sites": [["Ni", "3c", 0, 0.5, 0.5], ["Sn", "1a", 0, 0, 0]], "relaxed_in": "r²SCAN", "starting_structure": "a measured one from the Crystallography Open Database"}, "values": {"formation_energy_with_its_atom_put_in_its_element_eV": 0.99, "the_same_with_no_atom_moved_eV": 1.09, "element_as": "ferromagnetic fcc Ni (space group Fm-3m)", "change_of_net_moment_muB": 0.0}, "ground_state": {"method": "r²SCAN", "program": "dft", "energy_above_hull_meV_per_atom": 6, "magnetic_order": "none"}, "notes_on_the_results": {"notes": ["Relaxing moves the nearest atoms: 8 Ni by 0.02 Å outwards on average; 4 Sn by 0.09 Å inwards on average.", "A learned potential (PET-OMat) gave DFT its first guess, and found no other low minimum by pushing the atoms around this vacancy.", "The crystal lies above a mixture that has elemental Ni, so Ni's chemical potential in it may be above the element's, which would raise the energy by as much."]}, "run_times": {"this_property": ["The learned potential PET-OMat, relaxations of a supercell with a vacancy (63 atoms, 1 defect position): 29 s on 16 vCPUs (AMD EPYC).", "r²SCAN relaxation in a fixed cell, 2 runs (3×3×3 k-mesh): 20 s (63 atoms, 3 steps) and 31 s (64 atoms, 4 steps) on 16 vCPUs (AMD EPYC).", "r²SCAN single point, 4 runs (63 atoms): from 30 s (3×3×3 k-mesh) to 75 s (6×6×6 k-mesh) on 16 vCPUs (AMD EPYC), summing to 4.0 min.", "r²SCAN single point, 2 runs (4 atoms): 4 s (432 k-points) and 6 s (3,456 k-points) on 4 vCPUs (AMD EPYC).", "Together these used 86 vCPU-minutes.", "Its runs, timed or not, include those on the perfect crystal, but not any shared ones behind its element's energy."]}}